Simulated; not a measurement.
{"formula": "Ho3TaO7", "space_group": "C222_1", "property": "elastic stiffness", "method": {"name": "r²SCAN, from the stresses under strains of about 1% with the atoms relaxed, at 0 K", "program": "our DFT code", "known_error": "In our tests of r²SCAN on semiconductors and insulators without moments, the bulk modulus was typically 6% from the measured one (167 crystals), and the shear modulus 4%, mostly too high (57)."}, "notes": ["The constants are the independent ones, in Voigt's notation, with x along a and y in the plane of a and b.", "The first three moduli are a polycrystal's, as Hill's means of Reuss's and Voigt's bounds, and they give the sound speeds and the Debye temperature. The hydrostatic bulk modulus is a single crystal's, in the limit of zero pressure. The minimum conductivity is Cahill's estimate of what vibrations alone would carry in the same solid fully disordered, at high temperature, and isn't the crystal's.", "An elastically stable crystal can still have unstable vibrations.", "With 4f held in the core, any softening from those electrons' order or their response to a strain is left out. In our tests on 19 such crystals of trivalent lanthanides, eight of them elements, the bulk modulus was typically 4% from the measured one.", "The values leave out spin–orbit coupling.", "The remaining notes are on the crystal's structure and ground state.", "Ho is calculated as trivalent, with its 4f electrons held in the core, so their moment and levels are left out. Its PAW file is pslibrary's, regenerated with an added f projector that was set by agreement with VASP.", "The gap in r²SCAN is usually too narrow, but the 4f levels that are left out, above all Pr's and Tb's, can really lie inside a wide gap, and make the real one narrower still.", "The ground state's values with spin–orbit coupling are our DFT code's without it, plus the changes that VASP finds in r²SCAN, since our DFT code can't add it with our PAW files that hold 4f electrons in the core."], "values": {"bulk_modulus_GPa": 157, "shear_modulus_GPa": 91.1, "young_modulus_GPa": 229, "poisson_ratio": 0.26, "elastically_stable": true, "elastic_constants_GPa": {"C11": 196, "C12": 82.7, "C13": 114, "C22": 311, "C23": 117, "C33": 331, "C44": 109, "C55": 102, "C66": 80.6}, "density_g_per_cm3": 9.09, "hydrostatic_bulk_modulus_GPa": 151, "bulk_modulus_bounds_GPa": [151, 163], "shear_modulus_bounds_GPa": [89.0, 93.3], "universal_anisotropy_index": 0.32, "bulk_over_shear_modulus": 1.72, "young_moduli_along_x_y_z_GPa": [149, 259, 247], "linear_compressibilities_along_x_y_z_per_TPa": [3.7, 1.82, 1.1], "longitudinal_sound_speed_km_per_s": 5.53, "transverse_sound_speed_km_per_s": 3.17, "mean_sound_speed_km_per_s": 3.52, "debye_temperature_K": 445, "minimum_lattice_thermal_conductivity_W_per_m_K": 1.2}, "structure": {"cell": {"a": 7.48, "b": 10.425, "c": 7.38}, "sites": [["Ho", "4a", 0.0354, 0, 0], ["Ho", "8c", 0.2322, 0.2679, 0.759], ["Ta", "4a", 0.5019, 0, 0], ["O", "4b", 0, 0.1292, 0.25], ["O", "4b", 0, 0.5699, 0.25], ["O", "4b", 0, 0.8607, 0.25], ["O", "8c", 0.1797, 0.371, 0.0448], ["O", "8c", 0.2063, 0.377, 0.4757]], "relaxed_in": "r²SCAN", "starting_structure": "a calculated one from the Materials Project"}, "ground_state": {"method": "r²SCAN", "program": "our DFT code", "energy_above_hull_meV_per_atom": 0, "magnetic_order_without_4f_moments": "none"}, "run_times": {"this_property": ["Our DFT code, r²SCAN relaxation in a fixed cell for the elastic constants, 7 runs (22 atoms, 60 k-points): from 19 s (2 steps) to 46 s (5 steps) on 16 vCPUs (AMD EPYC), summing to 4.0 min."]}}